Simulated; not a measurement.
{"formula": "K3CaMn2Cl9", "space_group": "P-3m1", "property": "Bader charges", "method": {"name": "r²SCAN+U+rVV10 (U = 1.7 eV on Mn), with Bader's analysis of the density", "program": "our DFT code", "known_error": "In our tests on over 100 crystals, our DFT code's and VASP's mean charges of an element differed by 0.01 e in the median, and by about 0.3 e at most, in perchlorates, where our DFT code's match a calculation with all the electrons."}, "notes": ["A Bader charge is not an oxidation state: in a salt it's usually smaller, and in an alloy it also counts how the atoms share the space.", "Our own script averages the atoms' charges, and gives any maximum of the density on a bond between two like atoms of a non-metal or metalloid to those atoms.", "The remaining notes are on the crystal's structure and ground state.", "In our tests on five chlorides and bromides, the gap in r²SCAN with a U was up to 1.5 eV too narrow.", "r²SCAN+U+rVV10 can choose the wrong magnetic order, or give one to a crystal that really has none."], "values": {"mean_charges_e": {"K": 0.9, "Ca": 1.57, "Mn": 1.47, "Cl": -0.8}, "mean_basin_volumes_Å3": {"K": 23.9, "Ca": 12.2, "Mn": 10.8, "Cl": 32.5}}, "structure": {"cell": {"a": 7.196, "c": 8.877}, "sites": [["K", "1a", 0, 0, 0], ["K", "2d", "1/3", "2/3", 0.318], ["Ca", "1b", 0, 0, 0.5], ["Mn", "2d", "1/3", "2/3", 0.8397], ["Cl", "3e", 0.5, 0, 0], ["Cl", "6i", 0.171, 0.829, 0.6768]], "relaxed_in": "r²SCAN+U+rVV10 (U = 1.7 eV on Mn)", "starting_structure": "a calculated one from the Alexandria database"}, "ground_state": {"method": "r²SCAN+U+rVV10", "program": "our DFT code", "energy_above_hull_meV_per_atom": 43, "magnetic_order": "antiferromagnetic"}, "run_times": {"this_property": ["Our DFT code, r²SCAN+U+rVV10 single point with Bader charges (15 atoms, 5×5×5 k-mesh, spin-polarised): 49 s on 16 vCPUs (Intel Xeon)."]}}